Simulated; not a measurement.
{"formula": "Na2TlVCl6", "space_group": "P1", "property": "refractive index and optical absorption", "method": {"name": "r²SCAN+U+rVV10 by independent particles, moved to HSE06's gap, without excitons, local fields, phonons or spin–orbit coupling", "program": "dft", "known_error": "We have no test on magnets, and in our tests on 54 other crystals with direct gaps over 1.2 eV, it missed the refractive index measured below the gap by 3% on average."}, "notes": ["In a magnet one shift for all transitions is crude, and those within an ion's own shell, which colour many such crystals, are missing. If p, d or f levels of Tl form a band edge, spin–orbit coupling mixes them, which can brighten a weak or forbidden transition, though not one that parity forbids.", "The onsets share the error of HSE06's gap. In our tests on 44 magnetic insulators of 3d metals, HSE06 missed the measured gap, mostly an edge of absorption, by 0.7 eV on average, and was usually too wide.", "Coordinates of k are in the reciprocal axes of the conventional cell.", "The remaining notes are on the crystal's structure and ground state.", "In our tests on five chlorides and bromides, the gap in r²SCAN with a U was up to 1.5 eV too narrow.", "r²SCAN+U+rVV10 can choose the wrong magnetic order, or give one to a crystal that really has none.", "With a U, an order of the d orbitals can distort a crystal far more than it really does."], "caution": "The crystal's structure or ground state is in some doubt; see the notes after the results.", "structure": {"cell": {"a": 6.821, "b": 6.842, "c": 7.388, "alpha": 62.7, "beta": 62.82, "gamma": 60.38}, "sites": [["Na", "1a", 0, 0, 0], ["Na", "1a", 0.4747, 0.4745, 0.5735], ["Tl", "1a", 0.1902, 0.1883, 0.4254], ["V", "1a", 0.6669, 0.6667, 0.9979], ["Cl", "1a", 0.0364, 0.7271, 0.7867], ["Cl", "1a", 0.2885, 0.6362, 0.2328], ["Cl", "1a", 0.4523, 0.0301, 0.7831], ["Cl", "1a", 0.6389, 0.8377, 0.2326], ["Cl", "1a", 0.7375, 0.4486, 0.7806], ["Cl", "1a", 0.8327, 0.2883, 0.2349]], "relaxed_in": "r²SCAN+U+rVV10 (U = 1 eV on V)", "starting_structure": "a calculated one from the Alexandria database"}, "values": {"refractive_index_at_long_wavelengths": 1.82, "electronic_permittivity": 3.3, "refractive_index_at_589_nm": 1.87, "refractive_index_at_589_nm_by_polarisation": {"at 40° from a": 1.85, "at 22° from c": 1.88, "at 53° from a": 1.89}, "birefringence_at_long_wavelengths": 0.019, "birefringence_at_589_nm": 0.033, "abbe_number": null, "onset_of_direct_absorption_at_1_per_μm_eV": 2.73, "onset_above_band_gap_eV": 0.11, "onset_of_direct_absorption_at_10_per_μm_eV": 4.37, "direct_absorption_at_589_nm_per_μm": 0, "efficiency_of_an_ideal_solar_cell_0.5_μm_thick_by_direct_absorption_percent": 6.6}, "ground_state": {"method": "r²SCAN+U+rVV10", "program": "dft", "energy_above_hull_meV_per_atom": 50, "magnetic_order": "ferromagnetic", "kind_of_order_is_decided_in_this_method": false}, "notes_on_the_results": {"notes": ["Every transition is moved up by 1.27 eV, which makes the least direct gap 2.72 eV, as in HSE06. The band gap in HSE06 is 2.62 eV, and without phonons nothing is absorbed between the two.", "The transition across r²SCAN+U+rVV10's least direct gap, at a point near k = (0.27, 0.46, −0.18), is weak: its Kane energy 2|p|²/m is 0.05 eV, as a mean over polarisations. No transition at that point up to 3.0 eV higher has a mean Kane energy of 1 eV.", "The polarisations' onsets lie close together: their spread, from where one reaches 1 per μm to where all do, is 0.06 eV.", "Up to 10 eV, the mean ε₂, smoothed by 0.1 eV, has 5 peaks, of which the lowest in energy and the most prominent are 0.43 at 2.9 eV, 1.3 at 4.5 eV, 2.3 at 5.8 eV and 4.3 at 7.3 eV.", "The mean index rises by 0.0667 from 656 to 486 nm, for an Abbe number of 13.1, which doesn't count, since the crystal absorbs at or near those wavelengths.", "Sunlight (AM1.5G) offers 4.9 mA/cm² above the band gap of 2.62 eV, of which a film 500 nm thick on a mirror, with no reflection at its front, absorbs 3.1 by direct transitions. With only the radiative loss of a perfect absorber with that gap, a film's efficiency would be 6.6%.", "The remaining notes are on the crystal's structure and ground state.", "The crystal's structure is within 0.1 Å of space group R3.", "The crystal's relaxation began in space group R3 with 10 atoms in the primitive cell, and didn't keep that symmetry.", "The magnetic order is undecided, since the lowest states are too close to rank with confidence.", "The gap depends on the order: in r²SCAN+U+rVV10 and on the same k-points, another state, with opposed spins and no net moment, has a gap that is 0.16 eV wider."]}, "run_times": {"this_property": ["HSE06 single point with band energies (10 atoms, 3×3×3 k-mesh, bands at 8 k-points, spin-polarised): 88 s on 16 vCPUs (Intel Xeon).", "r²SCAN+U+rVV10 single point with independent-particle optics (10 atoms, 180 k-points, 96 bands, k·p interpolation between the k-points, spin-polarised): 80 s on 16 vCPUs (Intel Xeon).", "r²SCAN+U+rVV10 single point with independent-particle optics (10 atoms, 180 k-points, 1 k-point for the optics, 21 empty bands, spin-polarised): 2.6 min on 16 vCPUs (Intel Xeon).", "Together these used 87 vCPU-minutes."]}}